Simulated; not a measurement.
{"formula": "Nb3Sn", "space_group": "Pm-3n", "property": "plasma frequency and Fermi velocity", "method": {"name": "r²SCAN", "program": "The DFT code and BoltzTraP2 26.3.1", "known_error": "In our tests on 28 metals, its plasma frequencies missed the measured ones by 13% in the median and were mostly too high, most of all in the magnets Fe and FeSn, at 1.7 and 2.6 times the measured."}, "notes": ["BoltzTraP2 interpolated the bands from 819 irreducible k-points. The sums over the Fermi surface are at 300 K, without spin–orbit coupling. The plasma frequency is Drude's, unscreened. All electrons are taken to have one mean free path λ, which isn't calculated. Correlations that make electrons heavier are left out.", "These are the figures of the magnetic order that is given, and can change much with that order."], "caution": "The crystal's structure or ground state is in some doubt; see the notes after the results.", "values": {"plasma_frequency_eV": 3.62, "rms_fermi_velocity_1e5_m_per_s": 2.63, "resistivity_times_mean_free_path_1e-16_ohm_m2": 10.8, "spin_polarisation_of_current_percent": -27}, "structure": {"cell": {"a": 5.304}, "sites": [["Nb", "6c", 0.25, 0, 0.5], ["Sn", "2a", 0, 0, 0]], "relaxed_in": "r²SCAN", "starting_structure": "a measured one from the Crystallography Open Database"}, "ground_state": {"method": "r²SCAN", "program": "dft", "energy_above_hull_meV_per_atom": 0, "magnetic_order": "ferromagnetic", "kind_of_order_is_decided_in_this_method": false}, "notes_on_the_results": {"notes": ["The mean plasma frequency is 2.19 eV for the majority spin and 2.88 eV for the minority spin, which add in squares. In these sums the two spins have 0.51 and 0.83 states per eV and atom, with root-mean-square velocities of 2.58 and 2.67 × 10⁵ m/s. With one relaxation time, the current's spin polarisation is 27%, in favour of the minority spin.", "The remaining notes are on the crystal's structure and ground state.", "The magnetic order is undecided, since the lowest states are too close to rank with confidence. DFT often gives a metal weak moments that the real one lacks, so this one's may not be real."]}, "run_times": {"this_property": ["r²SCAN single point with band energies (8 atoms, 686 k-points, bands at 28 k-points, spin-polarised): 23 s on 4 vCPUs (AMD EPYC).", "r²SCAN single point with band energies, 8 runs (8 atoms, 686 k-points, spin-polarised): from 14 s (bands at 140 k-points) to 67 s (bands at 819 k-points) on 16 vCPUs, summing to 4.0 min.", "BoltzTraP2, band interpolation and Boltzmann transport, 5 runs (8 atoms, 20 bands): from 5 s (28 irreducible k-points) to 26 s (819 irreducible k-points) on 4 vCPUs (AMD EPYC), summing to 58 s.", "Together these used 69 vCPU-minutes."]}}